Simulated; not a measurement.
{"material": "amorphous Al₀.₈Si₀.₂N₁.₀₇ on monolayer WSe₂", "family": "amorphous insulators on monolayer channels", "design": {"channel": "WSe2", "host": "Al", "guest": "Si", "share": 0.2, "nitrogen": 1}, "what": "one periodic stack of amorphous Al₀.₈Si₀.₂N₁.₀₇ and monolayer WSe₂, with two interfaces", "formula": "Al64W12H8N88Se24Si16", "method": "A stack is periodic, with one perfect trigonal prismatic sheet of 12 formula units between the two faces of a film of the insulator. The film was melted and quenched alone by the learned potential PET-MAD, with every mass set to 25 u, and four hydrogens on each face, which extra anions balance (two H₂O in an oxide). Restraints kept it within 21 Å, the anions apart, and each hydrogen on an anion near its face. That potential, with D3's dispersion, laid the sheet on the film and set the stack's height. Then r²SCAN+rVV10 relaxed its atoms for up to about eight steps at Γ, and r²SCAN at one other k-point lined up the sheet and the film's middle by the potentials at their atoms. The insulator's edges are medians over 6 cells of the glass alone, which PET-MAD quenched and r²SCAN relaxed. They are from PBE0 with 1/ε∞ of exact exchange, in one snapshot of PET-MAD's zero-point and 300 K vibrations. The sheet is cut from the 2H crystal, as r²SCAN+rVV10 relaxes that. Its edges are the free sheet's in HSE06, each moved as spin–orbit coupling moves r²SCAN's. The code is our DFT code, but for the crystal, the spin–orbit shifts and the glass's ε∞, which are VASP's.", "check_against_measurements": {"summary": "This method failed its check, against 20 barriers for holes by photoemission on MoS₂ and WS₂ of one or more layers. A change of insulator was 1.31 eV off (root mean square), where 0.5 was allowed and predicting no change gives 1.28. The values were 1.0 eV off, and the worst, one each of TiO₂ and ZnO, 2.5 eV. Three changes of channel on silica were 0.95 eV off, against 0.57. Six conduction edges by internal photoemission were from 0.4 eV too low to 1.4 eV too high. These figures are from before hydrogen was tethered to the anions in the melt. The channel's gap, which the barrier for electrons subtracts, is unchecked, as are the density, the permittivity and the bonds.", "properties": {}}, "caveats": ["The barriers rest on the dipoles of the film's faces, which the potential and the assumed amount of hydrogen set, and the standard errors leave that out. The potential feels no long-range field, and nothing keeps a film unpolarised. So a stack's barriers are for the film's middle, between faces whose own can differ by 2 eV. An insulator that is grown on a sheet may meet it quite differently, and its screening of the sheet's gap isn't included.", "A stack has a gap if r²SCAN gives it over 0.3 eV at its one k-point. The others are averaged in, and the mean is unsound if they are the majority.", "By our own rule, a cell is partly crystallised if its cations' strongest Bragg peak is over half a perfect crystal's. Glassy ones have 0.15 to 0.4 of it, and some lie between.", "The hybrid's gaps of these glasses can miss those of real films by about 2 eV either way. Silica's is 9.9 eV against a measured 8.9 (Afanas'ev and Stesmans, 2000).", "The quick quench leaves defects in some films, such as molecules of water, or silicon with under four anions."], "this_stack": {"electron_barrier_ev": 1.394, "hole_barrier_ev": 1.027, "r2scan_gap_at_one_k_point_ev": 1.421}, "mean_of_all_stacks": {"electron_barrier_ev": 1.267, "hole_barrier_ev": 1.153, "percent_with_a_gap": 100.0}, "partly_crystallised": false, "strongest_bragg_peak_of_the_cations": 0.197, "closest_pair_across_without_hydrogen": {"atoms": "Se–Al", "angstrom": 2.8}, "hydrogens_on_no_anion": 0, "oxygens_with_two_or_more_hydrogens": 0, "silicons_with_under_four_anions": 2, "quench_ps": 14.7, "structure_from_learned_potential": {"lattice_angstrom": [[11.424, 0.0, 0.0], [-5.712, 9.894, 0.0], [0.0, 0.0, 27.095]], "sites_fractional": [["W", 0.1347, 0.6282, 0.0558], ["Se", 0.8002, 0.2924, 0.9936], ["Se", 0.8025, 0.2933, 0.1171], ["W", 0.3033, 0.9596, 0.0582], ["Se", 0.9678, 0.6279, 0.995], ["Se", 0.9679, 0.6232, 0.1186], ["W", 0.1344, 0.1252, 0.0568], ["Se", 0.8026, 0.7928, 0.996], ["Se", 0.7991, 0.7916, 0.119], ["W", 0.3028, 0.4596, 0.0546], ["Se", 0.9666, 0.122, 0.995], ["Se", 0.9686, 0.128, 0.1178], ["W", 0.4687, 0.7933, 0.0565], ["Se", 0.1346, 0.4612, 0.9941], ["Se", 0.1328, 0.4576, 0.1137], ["W", 0.4697, 0.2931, 0.0563], ["Se", 0.134, 0.9548, 0.9987], ["Se", 0.1353, 0.9602, 0.1194], ["W", 0.6342, 0.6259, 0.0567], ["Se", 0.3025, 0.2896, 0.9949], ["Se", 0.3021, 0.2946, 0.1174], ["W", 0.8009, 0.9589, 0.0572], ["Se", 0.4701, 0.6281, 0.9942], ["Se", 0.4656, 0.6244, 0.1173], ["W", 0.6353, 0.1265, 0.0562], ["Se", 0.3031, 0.7957, 0.9956], ["Se", 0.3014, 0.7909, 0.1186], ["W", 0.8014, 0.4595, 0.056], ["Se", 0.4675, 0.1249, 0.9952], ["Se", 0.4707, 0.1284, 0.1186], ["W", 0.9666, 0.7905, 0.0586], ["Se", 0.635, 0.4605, 0.9946], ["Se", 0.6352, 0.4597, 0.1179], ["W", 0.9655, 0.2903, 0.0547], ["Se", 0.6356, 0.9592, 0.9951], ["Se", 0.6346, 0.9602, 0.1181], ["N", 0.6156, 0.0875, 0.5237], ["Al", 0.7319, 0.928, 0.5999], ["N", 0.2271, 0.5102, 0.2235], ["N", 0.5881, 0.8679, 0.4423], ["Al", 0.3233, 0.0497, 0.6444], ["N", 0.1869, 0.0134, 0.5972], ["Al", 0.2134, 0.5206, 0.4458], ["N", 0.0204, 0.8559, 0.5263], ["Si", 0.1106, 0.3433, 0.635], ["Al", 0.0745, 0.6191, 0.679], ["N", 0.9424, 0.6504, 0.4554], ["Al", 0.2845, 0.7451, 0.5221], ["Al", 0.3319, 0.8576, 0.7189], ["N", 0.3318, 0.1293, 0.3614], ["Al", 0.3674, 0.1608, 0.7308], ["N", 0.1043, 0.6884, 0.5512], ["Al", 0.4572, 0.7865, 0.3132], ["Si", 0.6522, 0.7819, 0.2652], ["Si", 0.855, 0.4113, 0.8231], ["Al", 0.9334, 0.8925, 0.3061], ["Al", 0.4417, 0.0524, 0.3691], ["N", 0.9857, 0.3724, 0.8429], ["N", 0.627, 0.4391, 0.6043], ["N", 0.1055, 0.1857, 0.6476], ["N", 0.7573, 0.1101, 0.4031], ["N", 0.4529, 0.8894, 0.3625], ["Al", 0.8457, 0.6144, 0.6964], ["Al", 0.5954, 0.5694, 0.7318], ["Al", 0.5666, 0.4812, 0.2757], ["N", 0.6758, 0.4529, 0.7158], ["N", 0.1092, 0.8677, 0.8064], ["N", 0.407, 0.0014, 0.8554], ["N", 0.3644, 0.241, 0.8479], ["Al", 0.117, 0.7061, 0.4266], ["N", 0.9122, 0.565, 0.6387], ["N", 0.6749, 0.2435, 0.6751], ["N", 0.2734, 0.4467, 0.8145], ["N", 0.7022, 0.813, 0.536], ["N", 0.596, 0.1898, 0.3374], ["Al", 0.9114, 0.1178, 0.4358], ["N", 0.2713, 0.9791, 0.7081], ["N", 0.4531, 0.2843, 0.2737], ["N", 0.3142, 0.9318, 0.5263], ["Al", 0.6752, 0.5266, 0.8314], ["N", 0.466, 0.6364, 0.73], ["Al", 0.7269, 0.2534, 0.3866], ["N", 0.5625, 0.7749, 0.6141], ["Al", 0.1494, 0.4975, 0.283], ["N", 0.9978, 0.23, 0.75], ["Al", 0.7764, 0.2516, 0.5132], ["Al", 0.0025, 0.4524, 0.3576], ["N", 0.4682, 0.2273, 0.5355], ["Si", 0.5376, 0.6993, 0.5573], ["N", 0.1343, 0.2935, 0.8964], ["Al", 0.1041, 0.665, 0.7783], ["N", 0.7751, 0.7197, 0.8352], ["N", 0.8076, 0.3048, 0.766], ["Si", 0.5036, 0.3944, 0.5607], ["N", 0.2585, 0.4375, 0.665], ["N", 0.3384, 0.3364, 0.5799], ["Al", 0.6768, 0.6785, 0.3632], ["Al", 0.1004, 0.2359, 0.345], ["N", 0.4487, 0.3509, 0.4384], ["Al", 0.1501, 0.0365, 0.3827], ["N", 0.2943, 0.7646, 0.7763], ["Al", 0.8318, 0.1151, 0.7765], ["N", 0.3388, 0.6032, 0.3093], ["Al", 0.2831, 0.1845, 0.3041], ["Al", 0.3795, 0.8084, 0.836], ["Al", 0.0975, 0.1593, 0.7215], ["N", 0.89, 0.9161, 0.6118], ["N", 0.2719, 0.6564, 0.8789], ["N", 0.5356, 0.7897, 0.8182], ["N", 0.1123, 0.3939, 0.5729], ["Si", 0.966, 0.6858, 0.5164], ["Al", 0.1886, 0.4707, 0.8739], ["Si", 0.8399, 0.8766, 0.7201], ["N", 0.5362, 0.5126, 0.3434], ["Al", 0.5143, 0.2113, 0.8325], ["Al", 0.2707, 0.1704, 0.545], ["Si", 0.162, 0.8785, 0.5587], ["N", 0.7595, 0.7127, 0.7092], ["Al", 0.8748, 0.4727, 0.4351], ["N", 0.9438, 0.5818, 0.8173], ["Al", 0.2861, 0.9883, 0.4594], ["N", 0.2604, 0.7053, 0.667], ["N", 0.8331, 0.375, 0.5686], ["Al", 0.3077, 0.4697, 0.5449], ["N", 0.0883, 0.0569, 0.3172], ["Si", 0.0596, 0.2733, 0.5242], ["N", 0.2669, 0.2375, 0.7527], ["N", 0.3727, 0.6588, 0.5439], ["Al", 0.9498, 0.3507, 0.7193], ["N", 0.0471, 0.5898, 0.3069], ["N", 0.0046, 0.974, 0.7239], ["Si", 0.4768, 0.0706, 0.5521], ["N", 0.0723, 0.1327, 0.5458], ["Al", 0.0154, 0.4923, 0.5888], ["N", 0.8652, 0.7345, 0.3471], ["N", 0.7463, 0.0825, 0.6233], ["N", 0.2703, 0.7188, 0.4558], ["Al", 0.7217, 0.8503, 0.8234], ["N", 0.1545, 0.0306, 0.8977], ["N", 0.0459, 0.3476, 0.3218], ["N", 0.819, 0.0569, 0.845], ["Si", 0.0446, 0.0532, 0.6045], ["Al", 0.8923, 0.769, 0.4205], ["N", 0.5086, 0.5322, 0.5265], ["N", 0.0575, 0.509, 0.4212], ["N", 0.2264, 0.1072, 0.4794], ["N", 0.5657, 0.6187, 0.2435], ["N", 0.6927, 0.373, 0.845], ["N", 0.824, 0.6215, 0.5495], ["Al", 0.101, 0.8887, 0.7379], ["Al", 0.1047, 0.3901, 0.7864], ["N", 0.7157, 0.4548, 0.28], ["N", 0.7481, 0.9313, 0.7538], ["N", 0.8213, 0.8748, 0.2548], ["Al", 0.7125, 0.8252, 0.4679], ["N", 0.8336, 0.433, 0.3692], ["Al", 0.8625, 0.5586, 0.3203], ["N", 0.089, 0.1696, 0.409], ["Al", 0.4387, 0.6045, 0.7985], ["Al", 0.2342, 0.9921, 0.8476], ["N", 0.9143, 0.2174, 0.4929], ["N", 0.4491, 0.013, 0.6134], ["Al", 0.4009, 0.612, 0.2397], ["N", 0.9813, 0.3716, 0.6524], ["N", 0.5167, 0.8141, 0.2474], ["Al", 0.4178, 0.759, 0.4182], ["N", 0.1385, 0.8809, 0.4142], ["N", 0.6393, 0.8068, 0.3311], ["N", 0.7212, 0.319, 0.458], ["Al", 0.8083, 0.2604, 0.626], ["Al", 0.5857, 0.34, 0.6594], ["Al", 0.2494, 0.265, 0.4481], ["N", 0.0224, 0.7056, 0.7225], ["N", 0.5071, 0.9124, 0.6981], ["N", 0.2883, 0.3361, 0.3401], ["Si", 0.7927, 0.4991, 0.5905], ["N", 0.4038, 0.2307, 0.6657], ["N", 0.5192, 0.1976, 0.7653], ["Al", 0.4311, 0.8043, 0.6383], ["Al", 0.841, 0.7885, 0.5627], ["N", 0.1036, 0.512, 0.74], ["Si", 0.6678, 0.2978, 0.7366], ["Si", 0.5997, 0.2933, 0.2935], ["N", 0.6903, 0.6749, 0.4315], ["Si", 0.3507, 0.3423, 0.8015], ["N", 0.2064, 0.3779, 0.4869], ["Al", 0.5992, 0.0324, 0.4595], ["N", 0.8928, 0.9358, 0.4492], ["Al", 0.2879, 0.5769, 0.705], ["Al", 0.5221, 0.5354, 0.454], ["N", 0.3803, 0.571, 0.4107], ["Al", 0.5542, 0.8245, 0.7442], ["Si", 0.3784, 0.51, 0.3495], ["Al", 0.3057, 0.3111, 0.6477], ["Al", 0.9663, 0.2185, 0.8727], ["Al", 0.0409, 0.007, 0.4916], ["Al", 0.9417, 0.7385, 0.825], ["N", 0.4669, 0.0762, 0.4376], ["Al", 0.2312, 0.2088, 0.8941], ["Al", 0.5977, 0.0601, 0.6577], ["Al", 0.644, 0.9399, 0.3765], ["Al", 0.4367, 0.3262, 0.3703], ["Al", 0.5315, 0.2526, 0.4668], ["N", 0.5196, 0.4909, 0.7971], ["H", 0.8559, 0.8879, 0.2196], ["H", 0.1154, 0.6904, 0.3101], ["H", 0.5282, 0.8857, 0.2228], ["H", 0.1806, 0.4608, 0.1925], ["H", 0.4192, 0.0085, 0.8932], ["H", 0.0623, 0.9647, 0.911], ["H", 0.7357, 0.0525, 0.8614], ["H", 0.2295, 0.6826, 0.9067]]}, "structure_after_r2scan": {"lattice_angstrom": [[11.424, 0.0, 0.0], [-5.712, 9.894, 0.0], [0.0, 0.0, 27.095]], "sites_fractional": [["W", 0.0834, 0.5769, 0.0592], ["Se", 0.7496, 0.2424, 0.996], ["Se", 0.7515, 0.2413, 0.1198], ["W", 0.2515, 0.9098, 0.06], ["Se", 0.9173, 0.5766, 0.9974], ["Se", 0.9167, 0.5737, 0.1217], ["W", 0.0842, 0.0751, 0.0585], ["Se", 0.7516, 0.7409, 0.9972], ["Se", 0.749, 0.7425, 0.121], ["W", 0.2518, 0.4105, 0.0581], ["Se", 0.9181, 0.0741, 0.9958], ["Se", 0.9173, 0.0759, 0.1196], ["W", 0.4173, 0.742, 0.0584], ["Se", 0.0847, 0.4125, 0.9969], ["Se", 0.0808, 0.4054, 0.1184], ["W", 0.4198, 0.2425, 0.0595], ["Se", 0.0822, 0.9044, 0.9994], ["Se", 0.0837, 0.9097, 0.1215], ["W", 0.5841, 0.5755, 0.0589], ["Se", 0.2547, 0.2432, 0.9982], ["Se", 0.2511, 0.2433, 0.1202], ["W", 0.7514, 0.9086, 0.0581], ["Se", 0.4186, 0.5765, 0.9963], ["Se", 0.4177, 0.5758, 0.12], ["W", 0.5841, 0.0759, 0.0583], ["Se", 0.2504, 0.7443, 0.998], ["Se", 0.2517, 0.7424, 0.121], ["W", 0.7515, 0.409, 0.0588], ["Se", 0.4162, 0.075, 0.9973], ["Se", 0.4196, 0.0765, 0.1213], ["W", 0.9158, 0.7402, 0.0604], ["Se", 0.5849, 0.4091, 0.9972], ["Se", 0.5857, 0.4099, 0.121], ["W", 0.9161, 0.2407, 0.0571], ["Se", 0.5838, 0.9086, 0.9965], ["Se", 0.5851, 0.9093, 0.1195], ["N", 0.6262, 0.0964, 0.523], ["Al", 0.7411, 0.9374, 0.5994], ["N", 0.237, 0.5418, 0.2215], ["N", 0.5988, 0.8781, 0.4414], ["Al", 0.3337, 0.059, 0.6441], ["N", 0.1974, 0.0232, 0.5964], ["Al", 0.2237, 0.5303, 0.445], ["N", 0.0306, 0.8651, 0.5256], ["Si", 0.1201, 0.3524, 0.6346], ["Al", 0.0846, 0.6315, 0.6783], ["N", 0.9527, 0.6601, 0.4547], ["Al", 0.2945, 0.755, 0.5208], ["Al", 0.3416, 0.867, 0.7192], ["N", 0.3421, 0.1398, 0.3603], ["Al", 0.3773, 0.1695, 0.7308], ["N", 0.1143, 0.697, 0.5501], ["Al", 0.4681, 0.7966, 0.3133], ["Si", 0.6618, 0.7934, 0.2645], ["Si", 0.8674, 0.4209, 0.823], ["Al", 0.9426, 0.9046, 0.3054], ["Al", 0.4527, 0.0635, 0.3681], ["N", 0.9986, 0.3819, 0.8429], ["N", 0.6374, 0.4496, 0.6043], ["N", 0.1161, 0.1951, 0.6469], ["N", 0.7676, 0.1206, 0.4026], ["N", 0.4644, 0.9005, 0.362], ["Al", 0.8551, 0.6249, 0.6961], ["Al", 0.6045, 0.5783, 0.7319], ["Al", 0.5755, 0.4922, 0.2742], ["N", 0.6859, 0.4626, 0.7161], ["N", 0.1177, 0.8858, 0.8074], ["N", 0.4205, 0.0102, 0.8555], ["N", 0.3742, 0.2488, 0.8489], ["Al", 0.1264, 0.7159, 0.4256], ["N", 0.9221, 0.576, 0.6386], ["N", 0.6843, 0.2533, 0.6749], ["N", 0.2838, 0.4533, 0.8152], ["N", 0.712, 0.8233, 0.5353], ["N", 0.6067, 0.2014, 0.3368], ["Al", 0.9226, 0.1288, 0.4351], ["N", 0.2814, 0.9885, 0.7077], ["N", 0.4633, 0.2953, 0.2728], ["N", 0.3246, 0.9415, 0.5253], ["Al", 0.6865, 0.5348, 0.8308], ["N", 0.4754, 0.6448, 0.7302], ["Al", 0.7372, 0.2638, 0.3859], ["N", 0.5703, 0.785, 0.6132], ["Al", 0.1608, 0.5153, 0.2825], ["N", 0.0089, 0.239, 0.7499], ["Al", 0.7871, 0.2614, 0.5128], ["Al", 0.0127, 0.4638, 0.3571], ["N", 0.4796, 0.2366, 0.5352], ["Si", 0.5475, 0.7101, 0.5562], ["N", 0.1418, 0.2977, 0.898], ["Al", 0.1133, 0.6691, 0.7773], ["N", 0.785, 0.7276, 0.8341], ["N", 0.8192, 0.3149, 0.7657], ["Si", 0.5148, 0.4044, 0.5603], ["N", 0.2683, 0.4455, 0.6645], ["N", 0.3493, 0.3462, 0.5789], ["Al", 0.6872, 0.6881, 0.3624], ["Al", 0.1109, 0.2485, 0.3438], ["N", 0.4588, 0.3606, 0.4372], ["Al", 0.16, 0.0461, 0.3808], ["N", 0.3011, 0.7762, 0.7769], ["Al", 0.8413, 0.1243, 0.7758], ["N", 0.3495, 0.6133, 0.3084], ["Al", 0.2932, 0.1948, 0.3028], ["Al", 0.3895, 0.8164, 0.8359], ["Al", 0.1081, 0.168, 0.7212], ["N", 0.8995, 0.925, 0.6109], ["N", 0.2804, 0.6619, 0.8789], ["N", 0.5448, 0.7973, 0.8176], ["N", 0.1232, 0.4037, 0.5723], ["Si", 0.9759, 0.6947, 0.5157], ["Al", 0.1967, 0.4759, 0.8737], ["Si", 0.8497, 0.886, 0.7198], ["N", 0.5458, 0.5228, 0.3421], ["Al", 0.5256, 0.2201, 0.8327], ["Al", 0.281, 0.1803, 0.5446], ["Si", 0.1726, 0.8889, 0.5575], ["N", 0.768, 0.722, 0.7091], ["Al", 0.885, 0.4822, 0.4345], ["N", 0.9565, 0.5921, 0.8177], ["Al", 0.296, 0.9992, 0.4585], ["N", 0.2703, 0.7162, 0.6666], ["N", 0.8442, 0.386, 0.5682], ["Al", 0.3194, 0.4792, 0.5437], ["N", 0.0986, 0.0683, 0.3156], ["Si", 0.0705, 0.2831, 0.5236], ["N", 0.2764, 0.2444, 0.7536], ["N", 0.3827, 0.6677, 0.5417], ["Al", 0.962, 0.3603, 0.719], ["N", 0.0578, 0.6038, 0.3072], ["N", 0.0144, 0.9825, 0.7224], ["Si", 0.4873, 0.0796, 0.5514], ["N", 0.0821, 0.142, 0.5454], ["Al", 0.0281, 0.5032, 0.5875], ["N", 0.8756, 0.7458, 0.3463], ["N", 0.7576, 0.0931, 0.6233], ["N", 0.2799, 0.7286, 0.4544], ["Al", 0.7313, 0.8587, 0.8231], ["N", 0.1758, 0.0363, 0.9031], ["N", 0.0583, 0.3621, 0.3203], ["N", 0.828, 0.0662, 0.8444], ["Si", 0.0538, 0.0621, 0.6039], ["Al", 0.9043, 0.781, 0.4197], ["N", 0.5189, 0.5423, 0.5258], ["N", 0.0668, 0.5174, 0.421], ["N", 0.2367, 0.1175, 0.4793], ["N", 0.5733, 0.6302, 0.2425], ["N", 0.7042, 0.3813, 0.8446], ["N", 0.8336, 0.6309, 0.5487], ["Al", 0.1118, 0.8992, 0.7386], ["Al", 0.1174, 0.3994, 0.7858], ["N", 0.7254, 0.4665, 0.2793], ["N", 0.7582, 0.9412, 0.7533], ["N", 0.831, 0.8864, 0.2542], ["Al", 0.7231, 0.8354, 0.4671], ["N", 0.8438, 0.4436, 0.3686], ["Al", 0.8725, 0.5704, 0.3199], ["N", 0.0998, 0.1802, 0.4077], ["Al", 0.4487, 0.6118, 0.7987], ["Al", 0.2477, 0.0019, 0.849], ["N", 0.9253, 0.2283, 0.4925], ["N", 0.4588, 0.0206, 0.6129], ["Al", 0.4108, 0.6289, 0.2388], ["N", 0.9914, 0.3807, 0.6521], ["N", 0.5281, 0.828, 0.2476], ["Al", 0.4285, 0.7692, 0.4176], ["N", 0.1473, 0.8914, 0.4136], ["N", 0.6497, 0.8169, 0.3306], ["N", 0.7313, 0.3283, 0.4573], ["Al", 0.8187, 0.2711, 0.6257], ["Al", 0.5955, 0.3507, 0.6596], ["Al", 0.2593, 0.2737, 0.4469], ["N", 0.0319, 0.7152, 0.723], ["N", 0.5173, 0.9227, 0.6982], ["N", 0.2983, 0.3466, 0.3388], ["Si", 0.8035, 0.5099, 0.5903], ["N", 0.4133, 0.2404, 0.6656], ["N", 0.5295, 0.207, 0.7653], ["Al", 0.4411, 0.8171, 0.6379], ["Al", 0.851, 0.7985, 0.5616], ["N", 0.1161, 0.5213, 0.7397], ["Si", 0.6781, 0.3071, 0.7366], ["Si", 0.6096, 0.3054, 0.2932], ["N", 0.7003, 0.6849, 0.4307], ["Si", 0.361, 0.3496, 0.8022], ["N", 0.2168, 0.3869, 0.486], ["Al", 0.609, 0.0422, 0.4587], ["N", 0.9035, 0.9465, 0.4487], ["Al", 0.2987, 0.5862, 0.7037], ["Al", 0.5314, 0.5456, 0.4529], ["N", 0.3911, 0.5812, 0.4099], ["Al", 0.5645, 0.8334, 0.7438], ["Si", 0.3884, 0.5199, 0.3486], ["Al", 0.3157, 0.32, 0.6464], ["Al", 0.9768, 0.2253, 0.8713], ["Al", 0.051, 0.0166, 0.4911], ["Al", 0.9534, 0.7494, 0.8248], ["N", 0.4765, 0.086, 0.4369], ["Al", 0.2395, 0.2128, 0.8953], ["Al", 0.6085, 0.0702, 0.6575], ["Al", 0.6554, 0.9502, 0.3759], ["Al", 0.4474, 0.3362, 0.369], ["Al", 0.542, 0.263, 0.4659], ["N", 0.5293, 0.4982, 0.7971], ["H", 0.8664, 0.9078, 0.2192], ["H", 0.1256, 0.7046, 0.3101], ["H", 0.5401, 0.9037, 0.2251], ["H", 0.1886, 0.5132, 0.1891], ["H", 0.4337, 0.0172, 0.8932], ["H", 0.0792, 0.9707, 0.9125], ["H", 0.7452, 0.0624, 0.861], ["H", 0.2335, 0.6885, 0.9049]]}, "definitions": "The barrier for holes is the channel's valence edge less the insulator's, and that for electrons is the insulator's conduction edge less the channel's. By our own rule, the glass's valence edge passes over one filled level for every 20 anions, which in oxides usually puts it 0.2 to 0.7 eV under the highest, and with nitrogen can put it further. Its conduction edge passes over up to as many empty levels that are spread over fewer than ten atoms.", "run_times": ["r²SCAN and HSE06 on the channel in our DFT code, 2 runs (3 to 12 atoms): 24 to 45 s each on 16 vCPUs (AMD EPYC, Intel Xeon).", "melt, quench and vibrations of the glass with PET-MAD, 6 runs (124 atoms): 2,650 to 3,877 s each on 4 vCPUs (AMD EPYC).", "r²SCAN relaxation of the glass in our DFT code, 6 runs (124 atoms): 91 to 128 s each on 16 vCPUs (AMD EPYC, Intel Xeon).", "levels of the glass in our DFT code, once with HSE06 and twice with dielectric-dependent PBE0, 6 runs (124 atoms): 91 to 325 s each on 16 vCPUs (AMD EPYC).", "melt and quench of the film with PET-MAD, 16 runs (176 atoms): 1,138 to 3,242 s each on 4 vCPUs (AMD EPYC, Intel Xeon).", "relaxation of the sheet on the film with PET-MAD and D3, 16 runs (212 atoms): 374 to 795 s each on 4 vCPUs (AMD EPYC, Intel Xeon).", "r²SCAN+rVV10 relaxation of the stack in our DFT code, 16 runs (212 atoms): 62 to 147 s each on 16 vCPUs (AMD EPYC, Intel Xeon)."]}